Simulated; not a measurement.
{"formula": "GdPdBi", "space_group": "F-43m", "property": "the elastic constants, and the bulk, shear and Young's moduli", "method": {"name": "small strains, starting from the crystal as relaxed in LAK", "program": "VASP 6.6.1", "run_in": "LAK", "as_run": ["VASP strained the relaxed crystal, in LAK."], "in_general": "The cell is strained slightly along each independent direction, its atoms are relaxed, and the elastic constants are read from the stresses, in the ground state's own method and magnetic order. The moduli are Hill's means for a dense polycrystal at 0 K. They say how a perfect crystal gives at first, and nothing of when it yields or breaks. Our DFT code, VASP or ABINIT gives the forces and stresses, and our own scripts fit the constants to them. Outside our DFT code they also relax the atoms, and they correct VASP's stress for its cutoff."}, "notes": ["VASP strained the relaxed crystal, in LAK."], "values": {"bulk_modulus_in_GPa": 70, "shear_modulus_in_GPa": 34, "Young's_modulus_in_GPa": 89}, "structure": {"cell": {"a": 6.88}, "sites": [["Gd", "4a", 0, 0, 0], ["Pd", "4c", 0.25, 0.25, 0.25], ["Bi", "4b", 0.5, 0.5, 0.5]], "relaxed_in": "LAK", "starting_structure": "a calculated one from the Materials Project"}, "notes_on_the_results": {"notes": ["Elastic constants in GPa (atoms relaxed under strains of about 2%, averaged over magnetic domains): C₁₁ = 111, C₁₂ = 49.0, C₄₄ = 36.7.", "A polycrystal, by Hill's mean: bulk modulus 69.8 GPa, shear modulus 34.4 GPa, Young's modulus 88.7 GPa, Poisson's ratio 0.29."]}, "run_times": {"this_calculation": ["The learned potential PET-OMat, finite-difference Hessian to precondition DFT's relaxation, 5 runs (6 atoms): 12 to 13 s each on 4 vCPUs (AMD EPYC), summing to 64 s.", "VASP, LAK relaxation in a fixed cell for the elastic constants, 5 runs (6 atoms, 14×14×14 k-mesh, spin-polarised): from 26 min (2 steps) to 3.7 h (3 steps) on 32 vCPUs, summing to 12 h.", "Together these used 380 vCPU-hours."]}}